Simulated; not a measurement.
{"formula": "Cr3GeC", "space_group": "Cmcm", "property": "magnetic ground state among collinear orders", "method": {"name": "r²SCAN", "program": "dft", "known_error": "On metals of V to Ni other than oxides and halides in our tests, it told rightly whether a magnet has a net moment or is an antiferromagnet in 82 of 96, made strong magnets' net moments 14% too large on average, and gave moments to 13 of 22 that have no magnetic order."}, "notes": ["The moments are spins alone, and a site's is that within a sphere whose radius is about 0.4 of its atom's shortest bond.", "A label such as Cr1 counts that element's sites, in the structure's order.", "r²SCAN can give a metal moments that are too large, or that the real one lacks, and can choose the wrong order."], "caution": "Some of these results are doubtful; see the notes after them.", "values": {"magnetic_order": "antiferromagnetic", "kind_of_order_is_decided_in_this_method": true, "net_moment_μB_per_formula_unit": 0.0, "site_moments_μB": {"Cr1": [1.99, -1.99], "Cr2": [1.7, -1.7], "Ge": [0.07, -0.07], "C": [0.12, -0.12]}, "list_of_orders": [{"order": "the ground state's order (spins opposed in all of the Cr1–Cr2 pairs at 2.71 Å, none of the Cr2–Cr2 pairs at 2.74 Å and all at 3.03 Å)", "energy_meV_per_magnetic_atom": -138}, {"order": "spins opposed in all of the Cr1–Cr2 pairs at 2.71 Å, none of the Cr2–Cr2 pairs at 2.74 Å and none at 3.03 Å", "energy_meV_per_magnetic_atom": -88}, {"order": "spins opposed in none of the Cr1–Cr2 pairs at 2.71 Å, all of the Cr2–Cr2 pairs at 2.74 Å and all at 3.03 Å", "energy_meV_per_magnetic_atom": -43}, {"order": "parallel spins on Cr2 with Cr1 opposed (0.5 to 1.6 μB on Cr)", "energy_meV_per_magnetic_atom": 0}]}, "structure": {"cell": {"a": 2.879, "b": 10.411, "c": 7.876}, "sites": [["Cr", "4c", 0, 0.0318, 0.25], ["Cr", "8f", 0, 0.3734, 0.0465], ["Ge", "4c", 0, 0.739, 0.25], ["C", "4a", 0, 0, 0]], "relaxed_in": "r²SCAN", "starting_structure": "a calculated one from the Materials Project"}, "ground_state": {"method": "r²SCAN", "program": "dft", "energy_above_hull_meV_per_atom": 0}, "notes_on_the_results": {"notes": ["By their coarse meshes of k-points, the list's energies can be several meV off.", "Spins are opposed in all of the Cr1–Cr2 pairs at 2.71 Å and in none of the Cr2–Cr2 pairs at 2.74 Å. The spins form alternating (100) layers, 1.4 Å apart.", "This is the lowest state found from 36 collinear starts. The list's distances and energies, per Cr, are from rougher runs with fewer k-points, on one structure close to the final one. With the two compared states relaxed and with the full k-points, this state lies 115 meV per Cr below parallel spins. The list leaves out further states, from −29 up."]}}